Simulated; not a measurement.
{"material": "amorphous Al₆₇B₃₃ oxide", "family": "silicate glasses and oxynitrides", "design": {"base": "Al", "second": "B", "second_percent": 33, "third": null, "third_percent": 0, "fourth": null, "fourth_percent": 0, "nitrogen": 0}, "nominal_atomic_percent": {"Al": 26.8, "B": 13.2, "O": 60.0}, "method": "One cell of this glass, which learned potentials quenched from the melt and DFT then relaxed. One cell's values scatter about the glass's. Springs kept the hot anions from pairing. So fast a quench leaves more disorder than a real glass has, and the composition may really crystallise or unmix. VASP then calculated the cells in r²SCAN+rVV10 at one k-point, without spin. A cell counts as relaxed if no force is over 0.15 eV/Å. A learned potential proposes how the ions follow a strain or a field, and directions in which it slides are pinned. That can leave one cell's modulus a fifth too high. The moduli are Voigt's averages, an upper bound. Neighbours are counted within 1.32 times the cation's usual distance to its three nearest anions, and their means are over the cations. The mean bond length averages each kind of bond's median. The formation energy is from the elements' crystals and molecules, whose runs had their own cutoff and k-meshes, with no correction. The electrons' responses are plain r²SCAN's. The spectrum is of independent electrons on a finer mesh, with the empty bands raised by HSE06's shift. Tauc's line is fitted where α is 30,000 to 200,000 per cm, and no gap is given where it ends well below the cells' lowest transitions. The index is at 633 nm, from ε∞ in a finite field, with that spectrum's dispersion.", "check_against_measurements": {"summary": "Against measurements on dense films and bulk glasses of oxides and oxynitrides, this method's mean error, and its root-mean-square error in a change, were: density 1% low and 5% (45 cases); Young's modulus 18% low and 21% (29 cases); index 1% high and 3% (34 cases); dielectric constant κ 3% low and 37% (76 cases); Tauc gap 13% low and 23% (31 cases, and 1 with no value). Over amorphous materials of all sorts, they were 1% high and 2% for 50 bond lengths, and 1% high and 13% for 53 coordination numbers. No formation energy or thermal conductivity was compared.", "properties": {"density": {"bar": "met", "least_change_taken_as_resolved": "12%"}, "Young's modulus": {"bar": "missed, with an error in a change of 21% (23% among films), against a bar of 11% and 64% for predicting no change", "least_change_taken_as_resolved": "26%"}, "refractive index": {"bar": "missed, with an error in a change of 4.1% among films, against a bar of 3.5% and 19% for predicting no change", "least_change_taken_as_resolved": "7%"}, "dielectric constant κ": {"bar": "missed, with an error in a change of 37% (45% among films), against a bar of 15% and 90% for predicting no change", "least_change_taken_as_resolved": "45%"}, "Tauc gap": {"bar": "missed, with an error in a change of 23%, against a bar of 9% and 39% for predicting no change", "least_change_taken_as_resolved": "26%"}, "mean bond length": {"bar": "missed, with an error in a change of 2.7% among films, against a bar of 2% and 22% for predicting no change", "least_change_taken_as_resolved": "4%"}, "mean coordination number": {"bar": "missed, with an error in a change of 13% (15% among films), against a bar of 10% and 69% for predicting no change", "least_change_taken_as_resolved": "17%"}}}, "atoms_in_the_cell": {"Al": 27, "B": 13, "O": 60}, "density_g_per_cm3": 2.837, "youngs_modulus_gpa": 122.499, "mean_coordination": 4.15, "mean_bond_length_angstrom": 1.719, "formation_energy_ev_per_atom": -2.99, "static_dielectric_constant": 6.896, "refractive_index": 1.624, "tauc_gap_ev": 6.394, "bulk_modulus_gpa": 95.222, "shear_modulus_gpa": 47.643, "electronic_dielectric_constant": 2.603, "hse06_gap_between_levels_at_gamma_ev": 5.828, "failures": [], "structure_from_the_learned_potential": {"cubic_cell_side_angstrom": 10.26, "positions_angstrom": {"Al": [[3.156, 9.937, 7.884], [2.977, 6.548, 1.054], [0.651, 1.603, 2.217], [6.609, 6.671, 8.196], [1.688, 9.258, 0.215], [8.91, 9.229, 2.211], [4.461, 4.919, 4.834], [5.457, 0.516, 3.321], [1.689, 4.023, 7.554], [1.729, 9.53, 5.037], [9.192, 10.182, 4.69], [3.294, 2.66, 2.49], [2.983, 6.932, 6.521], [9.998, 4.245, 4.12], [4.227, 3.852, 10.015], [3.956, 7.938, 3.592], [5.756, 6.486, 1.062], [8.366, 5.873, 6.109], [8.43, 2.045, 2.79], [4.252, 0.65, 0.408], [8.541, 7.806, 10.093], [5.879, 3.711, 2.46], [7.653, 5.283, 3.573], [7.219, 3.631, 8.223], [0.218, 6.426, 1.873], [7.128, 1.255, 5.912], [6.865, 7.835, 3.778]], "B": [[6.857, 0.097, 0.928], [9.443, 10.161, 9.11], [4.435, 3.804, 7.634], [1.13, 1.346, 6.602], [1.576, 4.252, 0.814], [4.108, 7.227, 8.669], [10.204, 5.346, 9.508], [4.545, 0.285, 6.108], [0.303, 7.706, 5.662], [7.925, 9.056, 7.334], [8.846, 2.156, 10.02], [2.675, 0.086, 2.607], [2.12, 5.041, 3.569]], "O": [[5.347, 4.674, 1.006], [5.858, 4.791, 3.849], [5.504, 0.743, 5.201], [3.142, 9.964, 9.688], [0.174, 9.591, 9.774], [1.658, 3.117, 1.542], [4.064, 0.09, 2.112], [9.461, 6.445, 9.402], [1.654, 7.599, 0.74], [7.117, 2.448, 7.049], [3.954, 2.37, 0.683], [8.038, 9.065, 3.692], [3.38, 9.883, 5.765], [8.061, 1.375, 4.452], [9.073, 1.186, 9.025], [3.211, 8.063, 7.992], [8.602, 9.123, 8.568], [9.333, 1.91, 1.041], [0.0, 8.664, 4.712], [6.93, 6.691, 2.389], [8.584, 4.459, 5.096], [2.349, 1.358, 3.282], [4.565, 4.035, 6.33], [1.707, 0.157, 1.527], [10.045, 2.728, 3.318], [4.723, 0.408, 7.441], [2.546, 9.116, 3.461], [1.304, 4.811, 4.573], [4.191, 6.966, 9.995], [9.437, 5.586, 3.027], [9.44, 7.767, 1.434], [7.592, 3.603, 2.567], [4.291, 7.018, 2.128], [1.697, 0.568, 7.573], [9.788, 0.31, 2.9], [8.077, 3.212, 9.694], [0.602, 0.613, 5.492], [5.885, 0.225, 0.033], [7.132, 8.0, 7.196], [3.304, 4.277, 3.48], [2.753, 4.841, 0.362], [4.966, 2.319, 3.058], [3.884, 6.684, 4.942], [5.449, 3.904, 8.634], [9.806, 6.831, 6.287], [2.335, 5.49, 7.01], [0.388, 4.441, 8.645], [3.283, 3.486, 8.362], [1.662, 7.946, 5.944], [7.882, 9.448, 0.77], [7.334, 6.61, 4.895], [6.876, 7.027, 9.927], [7.535, 5.306, 7.589], [6.888, 0.8, 2.153], [8.13, 10.018, 6.363], [1.112, 2.683, 6.604], [0.408, 5.036, 0.636], [4.912, 6.576, 7.789], [5.432, 8.882, 3.727], [1.874, 5.981, 2.575]]}}, "structure_relaxed_by_dft": {"cubic_cell_side_angstrom": 10.23, "positions_angstrom": {"Al": [[3.128, 9.932, 7.851], [2.977, 6.523, 1.045], [0.659, 1.597, 2.212], [6.577, 6.663, 8.17], [1.681, 9.225, 0.209], [8.9, 9.192, 2.213], [4.455, 4.881, 4.813], [5.455, 0.514, 3.305], [1.661, 4.01, 7.542], [1.717, 9.501, 5.018], [9.156, 10.159, 4.678], [3.291, 2.644, 2.483], [2.984, 6.905, 6.511], [9.986, 4.223, 4.145], [4.21, 3.829, 9.979], [3.942, 7.895, 3.586], [5.753, 6.464, 1.057], [8.341, 5.836, 6.098], [8.419, 2.051, 2.771], [4.25, 0.638, 0.391], [8.529, 7.798, 10.065], [5.869, 3.697, 2.442], [7.645, 5.264, 3.559], [7.198, 3.629, 8.21], [0.225, 6.403, 1.881], [7.107, 1.275, 5.882], [6.844, 7.806, 3.777]], "B": [[6.851, 0.095, 0.908], [9.423, 10.134, 9.068], [4.404, 3.762, 7.598], [1.092, 1.368, 6.583], [1.569, 4.23, 0.807], [4.093, 7.214, 8.639], [10.158, 5.327, 9.483], [4.525, 0.319, 6.096], [0.3, 7.671, 5.645], [7.876, 9.044, 7.301], [8.839, 2.163, 9.99], [2.674, 0.074, 2.598], [2.126, 5.033, 3.57]], "O": [[5.331, 4.657, 0.996], [5.854, 4.766, 3.839], [5.482, 0.759, 5.177], [3.124, 9.938, 9.654], [0.168, 9.534, 9.733], [1.66, 3.091, 1.527], [4.066, 0.075, 2.095], [9.435, 6.438, 9.362], [1.655, 7.573, 0.735], [7.123, 2.453, 7.032], [3.946, 2.351, 0.68], [8.006, 9.043, 3.681], [3.35, 9.881, 5.768], [8.032, 1.386, 4.423], [9.082, 1.2, 8.987], [3.218, 8.07, 7.952], [8.568, 9.107, 8.524], [9.324, 1.902, 1.038], [10.226, 8.629, 4.689], [6.922, 6.669, 2.386], [8.56, 4.422, 5.097], [2.35, 1.343, 3.285], [4.536, 3.98, 6.291], [1.698, 0.149, 1.522], [10.037, 2.726, 3.314], [4.696, 0.46, 7.43], [2.542, 9.072, 3.454], [1.319, 4.817, 4.588], [4.185, 6.959, 9.967], [9.43, 5.566, 3.048], [9.422, 7.734, 1.44], [7.584, 3.604, 2.539], [4.292, 6.988, 2.124], [1.672, 0.614, 7.57], [9.767, 0.308, 2.898], [8.055, 3.216, 9.678], [0.577, 0.6, 5.488], [5.882, 0.22, 0.005], [7.063, 8.003, 7.172], [3.299, 4.249, 3.462], [2.747, 4.822, 0.351], [4.963, 2.307, 3.046], [3.865, 6.638, 4.926], [5.425, 3.878, 8.602], [9.767, 6.805, 6.28], [2.319, 5.494, 7.068], [0.356, 4.396, 8.632], [3.252, 3.442, 8.332], [1.664, 7.915, 5.921], [7.881, 9.414, 0.76], [7.316, 6.584, 4.891], [6.858, 7.015, 9.899], [7.502, 5.297, 7.575], [6.879, 0.799, 2.132], [8.092, 10.004, 6.33], [1.051, 2.707, 6.556], [0.401, 5.018, 0.643], [4.882, 6.54, 7.754], [5.409, 8.849, 3.742], [1.88, 5.965, 2.571]]}}, "run_times": ["melt and quench on the learned potential PET-MAD-S 1.6 (with VASP's single points, to correct its pressure), 6 runs (100 atoms): 5,980 to 6,864 s each on 4 vCPUs (AMD EPYC).", "r²SCAN+rVV10 relaxation in VASP, 6 runs (100 atoms): 182 to 390 s each on 16 vCPUs (AMD EPYC, Intel Xeon).", "r²SCAN response to a field in VASP, 4 runs (100 atoms): 573 to 1,222 s each on 16 vCPUs (AMD EPYC, Intel Xeon).", "r²SCAN+rVV10 force constants in VASP, 4 runs (100 atoms): 422 to 550 s each on 16 vCPUs (AMD EPYC).", "r²SCAN+rVV10 elastic constants in VASP, 6 runs (100 atoms): 522 to 1,308 s each on 16 vCPUs (AMD EPYC, Intel Xeon).", "HSE06 levels in VASP, 4 runs (100 atoms): 81 to 898 s each on 16 vCPUs (AMD EPYC, Intel Xeon).", "r²SCAN optical spectrum in VASP, 4 runs (100 atoms): 293 to 679 s each on 16 vCPUs (AMD EPYC)."]}